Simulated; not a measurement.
{"formula": "Pd4Zn8In", "space_group": "Pmm2", "property": "Bader charges", "method": {"name": "r²SCAN, with Bader's analysis of the density", "program": "our DFT code", "known_error": "In our tests on over 100 crystals, our DFT code's and VASP's mean charges of an element differed by 0.01 e in the median, and by about 0.3 e at most, in perchlorates, where our DFT code's match a calculation with all the electrons."}, "notes": ["Sites are numbered by element in the order of the structure's list, and are given only where an element's atoms differ by 0.05 e or more.", "A Bader charge is not an oxidation state: in a salt it's usually smaller, and in an alloy it also counts how the atoms share the space.", "Our own script averages the atoms' charges, and gives any maximum of the density on a bond between two like atoms of a non-metal or metalloid to those atoms.", "Electrons between the atoms, as in an electride, count as an atom's unless the density has a maximum there."], "structure": {"cell": {"a": 2.849, "b": 4.232, "c": 16.342}, "sites": [["Pd", "1a", 0, 0, 0], ["Pd", "1b", 0, 0.5, 0.1833], ["Pd", "1c", 0.5, 0, 0.4182], ["Pd", "1d", 0.5, 0.5, 0.6123], ["Zn", "1a", 0, 0, 0.2804], ["Zn", "1a", 0, 0, 0.5545], ["Zn", "1b", 0, 0.5, 0.4669], ["Zn", "1b", 0, 0.5, 0.8972], ["Zn", "1c", 0.5, 0, 0.139], ["Zn", "1c", 0.5, 0, 0.8631], ["Zn", "1d", 0.5, 0.5, 0.0422], ["Zn", "1d", 0.5, 0.5, 0.3222], ["In", "1a", 0, 0, 0.7163]], "relaxed_in": "r²SCAN", "starting_structure": "a calculated one from the Alexandria database"}, "values": {"mean_charges_e": {"Pd": -0.58, "Zn": 0.25, "In": 0.29}, "charges_of_unlike_sites_e": {"Pd1": -0.58, "Pd2": -0.59, "Pd3": -0.61, "Pd4": -0.53, "Zn1": 0.25, "Zn2": 0.29, "Zn3": 0.35, "Zn4": 0.1, "Zn5": 0.35, "Zn6": 0.07, "Zn7": 0.35, "Zn8": 0.27}, "mean_basin_volumes_Å3": {"Pd": 17.8, "Zn": 13.0, "In": 22.2}}, "ground_state": {"method": "r²SCAN", "program": "our DFT code", "energy_above_hull_meV_per_atom": 88, "magnetic_order": "none"}, "run_times": {"this_property": ["Our DFT code, r²SCAN single point with Bader charges (13 atoms, 432 k-points): 36 s on 16 vCPUs (Intel Xeon)."]}}